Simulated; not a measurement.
{"formula": "Co3AuSi6", "space_group": "R-3m", "property": "electric field gradients and quadrupole couplings", "method": {"name": "r²SCAN", "program": "dft", "known_error": "These runs use's own PAW data, which differ from the ground state's."}, "notes": ["The gradients are for atoms at rest. Vzz is the tensor's principal value of largest size. A coupling is the size of eQVzz/h, for the isotope's tabulated quadrupole moment Q (Stone, IAEA, INDC(NDS)-0833, 2021). A site's number counts its element's sites in the structure's order.", "Spin–orbit coupling is left out, which can move the gradients at and beside Au. In our tests it moved some heavy elements' by next to nothing, and Bi's in Bi₂Se₃ by over half.", "The remaining notes are on the crystal's structure and ground state.", "r²SCAN puts the magnetic metals Cr, Fe and Co too low in energy beside many of their compounds, so one that has been made can seem unstable, most of all where that element is among its competing phases."], "values": {"sites": {"Co1": {"Vzz_1e21_V_per_m2": -2.29, "asymmetry": 0.0, "isotope": "59Co", "quadrupole_coupling_size_MHz": 23.3, "highest_NQR_line_MHz": 4.98}, "Co2": {"Vzz_1e21_V_per_m2": -0.84, "asymmetry": 0.0, "isotope": "59Co", "quadrupole_coupling_size_MHz": 8.58, "highest_NQR_line_MHz": 1.84}, "Au": {"Vzz_1e21_V_per_m2": -44.2, "asymmetry": 0.0, "Vzz_axis": "along c (towards a neighbouring Co)", "isotope": "197Au", "quadrupole_coupling_size_MHz": 585, "highest_NQR_line_MHz": 293}, "Si1": {"Vzz_1e21_V_per_m2": -1.27, "asymmetry": 0.0}, "Si2": {"Vzz_1e21_V_per_m2": 4.44, "asymmetry": 0.0}, "Si3": {"Vzz_1e21_V_per_m2": -0.27, "asymmetry": 0.0}}}, "structure": {"cell": {"a": 3.68, "c": 34.338}, "sites": [["Co", "3a", 0, 0, 0], ["Co", "6c", 0, 0, 0.4257], ["Au", "3b", 0, 0, 0.5], ["Si", "6c", 0, 0, 0.067], ["Si", "6c", 0, 0, 0.2169], ["Si", "6c", 0, 0, 0.3586]], "relaxed_in": "r²SCAN", "starting_structure": "a guess, made by putting other elements into another crystal's structure, and relaxing or resizing it with learned potentials"}, "ground_state": {"method": "r²SCAN", "program": "dft", "energy_above_hull_meV_per_atom": 53, "magnetic_order": "none"}, "notes_on_the_results": {"notes": ["By Löwdin's projections in the DFT code, Au's d orbitals hold 9.56 electrons, and dxy + dx²−y² − (dxz + dyz)/2 − dz² is +0.07, with z along the axis of Vzz. These counts move charge from anions to cations, so they compare only between sites with like neighbours, and to about 0.03 electron. A positive imbalance makes Vzz more positive, but uneven p orbitals, which aren't counted, often outweigh it.", "The gradient at Au is less sure than the known error says. Those of linear gold(I) were 11 to 38% too small, and those of square-planar gold(III) up to 1.9 mm/s off, most of all where the measured one is near zero.", "At Co1, Co2, Si1, Si2 and Si3, a coarser mesh of k-points may change the gradient by up to a quarter, or by 0.04 × 10²¹ V/m² where it is small."]}, "run_times": {"this_property": ["r²SCAN single point with electric field gradients (10 atoms, 3,456 k-points): 81 s on 4 vCPUs (Intel Xeon).", "r²SCAN single point with electric field gradients on a coarser k-mesh as a check (10 atoms, 1,568 k-points): 49 s on 4 vCPUs (Intel Xeon).", "r²SCAN single point (10 atoms, 784 k-points): 21 s on 4 vCPUs (AMD EPYC).", "Together these used 10 vCPU-minutes."]}}